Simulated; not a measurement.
{"formula": "Bi2MgO5", "space_group": "P2_1/c", "property": "effective masses", "method": {"name": "r²SCAN without spin–orbit coupling or phonons, as the bare bands' conductivity masses, averaged over each edge's carriers at 300 K", "program": "The DFT code and BoltzTraP2 26.3.1", "known_error": "We have no test on bands as narrow as its holes', whose masses depend strongly on the functional, and whose real carriers often hop as small polarons, while in our tests the electrons' masses of 12 semiconductors were 8% off HSE06's."}, "notes": ["A carrier's mass is the harmonic mean over directions.", "The distance to the next band is the least at one k-point, among the states within 0.1 eV of the edge.", "Spin–orbit coupling on its heavy atoms can change the masses markedly.", "Coordinates of k are in the reciprocal axes of the conventional cell.", "The remaining notes are on the crystal's structure and ground state.", "The gap in r²SCAN is typically 20 to 30% too narrow, by our tests."], "caution": "The crystal's structure or ground state is in some doubt; see the notes after the results.", "structure": {"cell": {"a": 5.355, "b": 11.277, "c": 8.261, "beta": 110.1}, "sites": [["Bi", "4e", 0.0388, 0.1382, 0.1122], ["Bi", "4e", 0.2299, 0.5864, 0.9639], ["Mg", "4e", 0.4158, 0.0936, 0.8558], ["O", "4e", -0.0151, 0.5795, 0.1239], ["O", "4e", 0.0473, 0.1652, 0.745], ["O", "4e", 0.253, -0.0108, 0.9885], ["O", "4e", 0.3524, 0.7414, 0.5371], ["O", "4e", 0.4906, 0.5181, 0.8388]], "relaxed_in": "r²SCAN", "starting_structure": "a calculated one from the Alexandria database"}, "values": {"electron_mass_mₑ": 1.8, "electron_masses_by_direction_mₑ": {"along [10−1]": 1.0, "at 26° from [101]": 1.8, "along b": 6.7}, "electron_density_of_states_mass_mₑ": 3.8, "effective_density_of_conduction_states_at_300_K_per_cm3": 1.9e+20, "conduction_bottom_at": "zone-boundary point k = (0, 0.5, 0.5)", "distance_to_the_next_conduction_band_eV": 0.0, "hole_mass_mₑ": 5.8, "hole_masses_by_direction_mₑ": {"at 14° from a": 3.4, "along b": 6.9, "at 14° from the normal to the ab plane": 14}, "hole_density_of_states_mass_mₑ": 8.1, "effective_density_of_valence_states_at_300_K_per_cm3": 5.8e+20, "valence_top_at": "zone-boundary point k = (0.5, 0, 0)", "distance_to_the_next_valence_band_eV": 0.0}, "ground_state": {"method": "r²SCAN", "program": "dft", "energy_above_hull_meV_per_atom": 97, "magnetic_order": "none"}, "notes_on_the_results": {"notes": ["Two bands meet at the conduction bottom, to within 5 meV.", "The remaining notes are on the crystal's structure and ground state.", "Another structure of this formula, one from the Materials Project in space group Pbca, lies 63 meV per atom below the crystal."]}, "run_times": {"this_property": ["r²SCAN single point with band energies, 6 runs (32 atoms, 24 k-points): from 12 s (bands at 19 k-points) to 1.7 min (bands at 320 k-points) on 16 vCPUs (AMD EPYC), summing to 5.0 min.", "r²SCAN single point with band energies (32 atoms, 24 k-points, bands at 2 k-points): 19 s on 4 vCPUs (AMD EPYC).", "BoltzTraP2, band interpolation and Boltzmann transport (32 atoms, 6 bands, 561 irreducible k-points): 26 s on 4 vCPUs (AMD EPYC).", "Together these used 83 vCPU-minutes."]}}